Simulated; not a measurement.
{"molecule": "TeCl2", "what": "The cross section and rate for the ionisation of tellurium dichloride by electrons, with its polarisability, in the gas", "formula": "Cl2Te", "about": "Each species is calculated as one molecule in vacuum, in its lowest form found. Molecules are chosen to fill series, and some have never been made.", "series": ["The ions of MCl2, in the gas", "The ions of TeClX, in the gas", "The ions of TeX2, in the gas", "The ions of TeOₙCl2, in the gas", "The ions of TeH₂₋ₙClₙ, in the gas", "The ions of TeMe₂₋ₙClₙ, in the gas", "The ions of TeEt₂₋ₙClₙ, in the gas", "The ions of Te(iPr)₂₋ₙClₙ, in the gas", "The ions of Te(tBu)₂₋ₙClₙ, in the gas", "The ions of Te(CF3)₂₋ₙClₙ, in the gas", "The ions of Te(vinyl)₂₋ₙClₙ, in the gas", "The ions of TePh₂₋ₙClₙ, in the gas", "The ions of Te(SiH3)₂₋ₙClₙ, in the gas", "The ions of Te(SiMe3)₂₋ₙClₙ, in the gas", "The ions of TeClₙ, in the gas", "The ions of TeCl₂₋ₙ(NCO)ₙ, in the gas", "The ions of TeCl₂₋ₙ(NH2)ₙ, in the gas", "The ions of TeCl₂₋ₙ(NHMe)ₙ, in the gas", "The ions of TeCl₂₋ₙ(NMe2)ₙ, in the gas", "The ions of TeCl₂₋ₙ(NEtMe)ₙ, in the gas", "The ions of TeCl₂₋ₙ(OMe)ₙ, in the gas", "The ions of TeCl₂₋ₙ(OEt)ₙ, in the gas", "The ions of TeCl₂₋ₙ(OiPr)ₙ, in the gas", "The ions of TeCl₂₋ₙ(SH)ₙ, in the gas", "The ions of TeCl₂₋ₙ(SMe)ₙ, in the gas"], "method": {"structure": "The lowest form found of the neutral, a singlet, from starts that the learned potential OrbMol-v2 proposed. It was relaxed in ωB97X-D3(BJ), in PySCF.", "cross_section": "The binary-encounter-Bethe (BEB) model of Kim and Rudd (Phys. Rev. A 50, 3954), a formula with no fitted constant, on the binding and kinetic energies of Hartree–Fock orbitals from PySCF 2.15.1. Those are in def2-TZVP. The level with the largest share (93%) of the orbital that ωB97X-D3(BJ)'s ion lacks is moved to ωB97M-V's vertical ionisation energy, as is any that lies above that, and the others keep Hartree–Fock's energies, which are often too deep. The rates depend strongly on those levels, so they're rougher than the peak. It's the total over all the ions that a collision gives, but leaves out excitation followed by autoionisation. Orbitals of like energies are listed together. Atoms beyond Ne have that basis uncontracted, and SBKJC core potentials, after Huo and Kim (Chem. Phys. Lett. 319, 576). Ionisation from those cores is left out.", "on_G₀W₀'s_levels": "The same sum, on ωB97X-D3(BJ)'s orbitals in that basis, with their binding energies from PySCF's G₀W₀ (density-fitted, by analytic continuation), and with no level moved. Each estimates a band of the photoelectron spectrum, without spin–orbit coupling, though beyond about 20 eV a real band often breaks up into satellites. Levels that DFT puts deeper than 40 eV only keep DFT's energies, and are marked so. A level's make-up is Löwdin's, in the free atoms' orbitals.", "dipole_and_polarisability": "ωB97M-V without its VV10 term, in PySCF, with all electrons in x2c-TZVPPall and diffuse functions. The polarisability is the electronic part alone, from the dipole in small static fields."}, "checks_against_measurements": ["On 13 measured peak cross sections of main-group molecules (etchants, CO2 and halides of Si, Ga, Ge and Sn), BEB on Hartree–Fock's levels is off by a mean of 1.54 Å² (20.6%), and it misses the limits that were set beforehand (20% in values, 50% in their differences, and 85% of those with the right sign). Its mean signed error is -9.8%, and its largest is 3.71 Å². Its differences between related molecules are 38% off, and 10 of the 11 that are clearly not zero have the right sign. On those 13, BEB on G₀W₀'s levels is off by 22.7%, and misses the limits too. On 7 more (alcohols, oxides of nitrogen and C2H2), which are too few to judge, the two are off by 12.5% and 20.6%, or 16.1% and 19.5% with a rough value for SiMe4.", "The rates, and the cross sections away from the peak, aren't checked.", "On 240 measured photoelectron bands up to 20 eV, of 50 small closed-shell molecules with no metal (matched in order), G₀W₀ is off by a mean of 0.24 eV (1.6%) and at most 1.0 eV, which passes the limit of 3% that was set beforehand. On 58 measured first bands of closed shells, many with heavy atoms, G₀W₀ is off by a mean of 0.15 eV (1.3%) and at most 0.5 eV, which passes the limit of 3% that was set beforehand. Radicals' aren't checked.", "On 16 measured polarisabilities (of hydrides, halides, three metallocenes and OsO4), ωB97M-V is off by a mean of 0.31 Å³ (3.6%), which passes the limit of 6% that was set beforehand, as do its trends. It had no case like this one, so this counts as unchecked."], "vertical_ionisation_energy_eV": {"ωB97M-V": 8.88, "PBE0-D3(BJ)": 8.78, "r²SCAN-D4": 8.65, "B2GP-PLYP-D3(BJ)": 8.79, "CCSD(T)": 8.85}, "Hartree–Fock_orbitals_[binding_eV,kinetic_eV,electrons]": [[8.9, 16.2, 2, "moved to the ionisation energy"], [12.5, 21.6, 2], [12.7, 24.3, 2], [13.1, 23.2, 2], [14.1, 19.1, 4], [15.0, 20.6, 2], [21.9, 13.3, 2], [29.7, 14.6, 2], [30.6, 12.6, 2]], "BEB_cross_section_Å²": {"10 eV": 0.287, "12 eV": 0.792, "15 eV": 2.13, "20 eV": 4.95, "30 eV": 8.33, "50 eV": 10.7, "70 eV": 10.9, "100 eV": 10.3, "200 eV": 7.71, "500 eV": 4.33, "1000 eV": 2.57}, "its_peak": {"eV": 64, "Å²": 11.0}, "BEB_rate_coefficient_for_Maxwellian_electrons_m³_per_s": {"kT = 2 eV": {"value": 4.4e-16, "with_the_methods'_highest_and_lowest_ionisation_energies": [4.4e-16, 5e-16]}, "kT = 3 eV": {"value": 3.1e-15, "with_the_methods'_highest_and_lowest_ionisation_energies": [3.1e-15, 3.3e-15]}, "kT = 5 eV": {"value": 1.8e-14, "with_the_methods'_highest_and_lowest_ionisation_energies": [1.8e-14, 1.9e-14]}, "kT = 10 eV": {"value": 8.6e-14, "with_the_methods'_highest_and_lowest_ionisation_energies": [8.6e-14, 8.8e-14]}}, "on_G₀W₀'s_levels": {"G₀W₀_levels_[binding_eV,kinetic_eV,electrons,make-up]": [[8.7, 17.0, 2, "75% Te 5p, 24% Cl 3p"], [12.0, 23.5, 4, "90% Cl 3p"], [12.2, 23.4, 2, "99% Cl 3p"], [13.0, 18.9, 2, "75% Cl 3p, 24% Te 5p"], [13.5, 18.4, 2, "65% Cl 3p, 26% Te 5p"], [14.3, 20.6, 2, "73% Cl 3p, 21% Te 5p"], [19.9, 13.8, 2, "61% Te 5s, 20% Cl 3s"], [25.2, 14.8, 2, "91% Cl 3s"], [26.1, 12.3, 2, "73% Cl 3s"]], "BEB_cross_section_Å²": {"10 eV": 0.337, "12 eV": 0.856, "15 eV": 2.7, "20 eV": 5.75, "30 eV": 9.5, "50 eV": 12.0, "70 eV": 12.1, "100 eV": 11.3, "200 eV": 8.39, "500 eV": 4.68, "1000 eV": 2.77}, "its_peak": {"eV": 61, "Å²": 12.2}, "BEB_rate_coefficient_for_Maxwellian_electrons_m³_per_s": {"kT = 2 eV": 5.3e-16, "kT = 3 eV": 3.7e-15, "kT = 5 eV": 2.1e-14, "kT = 10 eV": 9.9e-14}, "agreement": "Its first level, at 8.72 eV, is 1% below ωB97M-V's vertical ionisation energy without its spin–orbit shift. Its peak is 11% above that on Hartree–Fock's levels, and its rate at kT = 3 eV is 19% above theirs."}, "in_ωB97M-V": {"dipole_moment_D": 1.89, "mean_polarisability_Å³": 10.2}, "atoms_in_ωB97X-D3(BJ)_Å": "Te 0.000 0.000 0.000; Cl -0.663 -0.382 2.178; Cl 1.902 -1.308 0.007", "run_times": ["ωB97X-D3(BJ) relaxations of a neutral species, with its vibrations, and its single points in four functionals and with spin–orbit coupling, and its ions at that structure, its Hartree–Fock orbitals and its dipole in small fields, in PySCF (3 atoms): 158 s on 4 vCPUs (AMD EPYC).", "ωB97X-D3(BJ) single points of a neutral and its cation, with the neutral's Hartree–Fock orbitals and G0W0 levels, in PySCF (3 atoms): 31 s on 4 vCPUs (Intel Xeon)."]}